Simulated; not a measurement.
{"formula": "Ti5NbSb2", "space_group": "P-4m2", "property": "surface energy and work function", "of": {"face": "(1 1 0)", "termination": "half a plane of Sb, with 2 Ti at 0.92 Å beneath it as cut"}, "method": {"name": "r²SCAN on a slab", "program": "dft"}, "notes": ["The cut leaves half of one plane on each side, and a face that ends in a whole plane can have very different values.", "The cut breaks 25.8 Ti–Sb (2.91 to 2.94 Å), 15.5 Ti–Ti (2.60 to 3.22 Å), 10.3 Ti–Nb (3.18 Å) and 5.2 Nb–Sb (2.94 Å) bonds per nm², for the two new faces together.", "The slab is bare and stoichiometric. A learned potential (PET-OMat) chose its cut and starting positions, from which r²SCAN relaxed it.", "The values leave out spin–orbit coupling.", "The remaining notes are on the crystal's structure and ground state.", "r²SCAN can give a metal moments that are too large, or that the real one lacks, and can choose the wrong order."], "caution": "Some of these results are doubtful; see the notes after them.", "values": {"surface_energy_J_per_m2": null, "work_function_eV": null}, "structure": {"cell": {"a": 5.242, "c": 5.225}, "sites": [["Ti", "1a", 0, 0, 0], ["Ti", "4k", 0.2476, 0.5, 0.2591], ["Nb", "1d", 0, 0, 0.5], ["Sb", "2g", 0, 0.5, 0.7568]], "relaxed_in": "r²SCAN", "starting_structure": "a calculated one from the Open Quantum Materials Database", "slab": {"atoms": 24, "thickness_A": 11.1, "surface_cell": {"a": 5.22, "b": 7.41, "gamma": 90.0}}}, "ground_state": {"method": "r²SCAN", "program": "dft", "energy_above_hull_meV_per_atom": 0, "magnetic_order": "ferromagnetic"}, "notes_on_the_results": {"notes": ["The slab, or the cell that it's set against, may not have kept the crystal's state of spins and orbitals. So its figures are unreliable, and none is given as a value."], "on_the_method": {"known_error": "None applies, since it gives no value."}}, "run_times": {"this_property": ["The learned potential PET-OMat, first guess at the structure, which DFT may not use (8 atoms): 10 s on 4 vCPUs (AMD EPYC).", "The learned potential PET-OMat, screening and relaxations of candidate slabs, 3 runs (at most 96 atoms): from 41 s (1 face) to 3.2 min (12 faces) on 16 vCPUs (AMD EPYC), summing to 4.7 min.", "r²SCAN relaxation in a fixed cell, 7 runs (spin-polarised, cell with vacuum): from 95 s (16 atoms, 49 k-points, 5 steps) to 12 min (48 atoms, 21 k-points, 5 steps) on 16 vCPUs, summing to 33 min.", "r²SCAN single point, 13 runs (spin-polarised): from 36 s (8 atoms, 1,573 k-points) to 9.1 min (32 atoms, 64 k-points, cell with vacuum) on 16 vCPUs, summing to 43 min.", "Together these used 22 vCPU-hours.", "These runs were for 7 cuts of its faces together."]}}